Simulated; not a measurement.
{"formula": "Sr2Au4Ga3Ge", "space_group": "P-4m2", "property": "optical response and colour of a metal", "method": {"name": "r²SCAN", "program": "dft", "known_error": "In our tests on 21 metals, its reflectance near 633 nm missed the measured one by 4 percentage points in the median, but by 19 to 28 in copper, TiN and AuAl₂, and in an earlier test by 38 in VN."}, "notes": ["The spectrum is that of independent particles, without local fields or spin–orbit coupling. The free electrons' damping isn't calculated, but taken as 0.1 eV. The transitions between bands are smeared by 0.1 eV, and their lifetimes, which would smooth peaks and dips, are left out.", "A reflectance is a flat surface's at normal incidence, and the colour is that of its mirror reflection in daylight. They and ε are means over polarisations. The film is free-standing and has that mean ε, and the sunlight is AM1.5G. The sphere is far smaller than the wavelength, and a value for a range is a mean over photon energy.", "r²SCAN puts the filled d bands of Au too high, so any transitions from them begin too low, in a true metal by some tenths of an eV.", "The lowest plasmon is taken as the first energy at which ε₁ rises through zero with an ε₂ under 2, or under 5 if that zero is sharp. The strongest peak of energy loss can lie far higher. Over 8 eV ε₁ often grazes zero, so the plasmon can be many eV wide, and another zero could have counted. Its energy hasn't been tested against measurement."], "structure": {"cell": {"a": 4.531, "c": 10.443}, "sites": [["Sr", "2g", 0, 0.5, 0.2519], ["Au", "1a", 0, 0, 0], ["Au", "1b", 0.5, 0.5, 0], ["Au", "2g", 0, 0.5, 0.63], ["Ga", "1c", 0.5, 0.5, 0.5], ["Ga", "2g", 0, 0.5, 0.8761], ["Ge", "1d", 0, 0, 0.5]], "relaxed_in": "r²SCAN", "starting_structure": "a calculated one from the Alexandria database"}, "values": {"unscreened_plasma_energy_of_free_electrons_eV": 4.83, "least_unscreened_plasma_energy_over_polarisations_eV": 2.61, "polarisation_of_plasmon_and_onset": "across c", "lowest_plasmon_eV": 11.93, "interband_onset_eV": null, "reflectance_percent": {"450 nm": 64, "550 nm": 68, "633 nm": 68, "650 nm": 68}, "permittivity_at_633_nm": {"ε1": -12, "ε2": 17}, "interband_ε2": {"0.5 eV": 70, "0.75 eV": 51, "1 eV": 41, "1.25 eV": 36, "1.5 eV": 27, "2 eV": 16, "3 eV": 5.8, "5 eV": 6.5}, "plasmonic_quality_−ε1/ε2_at_633_nm": 0.72, "colour_CIELAB": {"L*": 86, "a*": -1, "b*": 4, "C*": 4}, "sunlight_absorbed_by_an_opaque_piece_percent": 31, "daylight_through_a_10_nm_film_percent": 28, "width_of_hyperbolic_range_eV": 0.0, "absorption_of_a_small_sphere_in_water_um2_per_um3": {"400 to 700 nm": 24, "700 to 1350 nm": 3.9}, "mean_interband_ε2_from_800_to_2500_nm": 43}, "ground_state": {"method": "r²SCAN", "program": "dft", "energy_above_hull_meV_per_atom": 9, "magnetic_order": "none"}, "notes_on_the_results": {"notes": ["The free electrons' plasma energy is 4.83 eV (5.6 across c and 2.6 along c). The plasmon is given for light polarised across c, where the crystal conducts best. That polarisation's ε₁ first rises through zero at 4.51 eV, but with an ε₂ of 4.1 that is too damped to count as a plasmon. With such a loss a zero counts only if its width is under a fifth of its energy, and this one's width is 1.89 eV. The lowest zero that is sharp, or has little loss, is the plasmon at 11.93 eV.", "Up to 8 eV, the mean ε₂ of the transitions between bands has a local peak of 6.6 at 5.0 eV. For light polarised across c, the ε₂ of the transitions between bands is already over 1 at 0.3 eV, the lowest energy that is looked at, so no onset is given. A clear window, in which it stays under 1 just above the plasmon, is looked for only where the plasmon lies under 5 eV.", "At 633 nm, depending on the polarisation, it reflects 69% across c and 66% along c, a contrast of 2 points by the unrounded values.", "Between 0.5 and 5 eV, a small sphere of it in water absorbs with its most prominent peak at 4.08 eV, where its cross-section for each volume is 74 μm² per μm³ and ε is −1.9 + 4.4i for the polarisation that absorbs most. The sphere's plasmon needs ε₁ near −3.5 and a small ε₂.", "From 3.36 eV to 4.50 eV, ε₁ is negative for one polarisation and positive for another, and that is the widest of several such stretches. But to count as hyperbolic it has to be larger in size than ε₂ in both, and no such range is 0.05 eV wide. Within that stretch it comes nearest at 3.56 eV, where ε is −2.8 + 5.2i across c and 1.7 + 5.4i along c."]}, "run_times": {"this_property": ["r²SCAN single point with independent-particle optics (10 atoms, 294 k-points, 147-point k-mesh for the optics, 149 bands, k·p interpolation between the k-points): 1.7 min on 4 vCPUs (AMD EPYC)."]}}